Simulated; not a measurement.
{"material": "amorphous Al₀.₉Ba₀.₁O₁.₄₅ on GaSb", "family": "amorphous insulators on silicon, germanium and other cubic channels", "design": {"channel": "GaSb", "host": "Al", "guest": "Ba", "share": 0.1, "nitrogen": 0}, "what": "one periodic stack of amorphous Al₀.₉Ba₀.₁O₁.₄₅ and GaSb(001), with two interfaces", "formula": "Al66Ba7Ga48O118Sb40", "method": "A stack is periodic, with two abrupt interfaces on GaSb(001), and has no native oxide, interlayer, hydrogen or fixed charge. Both of the channel's faces end in Ga. The insulator has just enough extra anions to take the electrons of the faces' cut bonds. The insulator was melted and quenched between the faces by the learned potential PET-MAD, with every mass set to 25 u, under restraints that keep the channel whole, its back bonds free of anions, the anions apart and the film unpolarised. Then r²SCAN relaxed it for up to about eight steps at one k-point, with the channel's inner planes held, and lined up the two sides by the potentials at their atoms. The insulator's edges are medians over 6 cells of the glass alone, which PET-MAD quenched and r²SCAN relaxed. They are from PBE0 with 1/ε∞ of exact exchange, in one snapshot of PET-MAD's zero-point and 300 K vibrations. The channel's edges are HSE06's at r²SCAN's lattice, with the valence edge raised as spin–orbit coupling raises r²SCAN's. The code is our DFT code, but for the channel's lattice and spin–orbit shift and the glass's ε∞, which are VASP's.", "check_against_measurements": {"summary": "This method failed its check, against internal photoemission from one group on 12 channels and photoemission from seven groups on silicon. Between channels, a change in the insulator's conduction edge over the channel's valence edge was 0.68 eV off (root mean square), where 0.5 was allowed and predicting no change gives 0.70. A change of insulator was 0.69 eV off for electrons, against 0.64, and 0.87 for holes, against 0.92. Without silica, both were about twice as far off as predicting no change. Against internal photoemission, the conduction edges of insulators other than silica lay 0.5 eV too low on silicon, on average, and 0.5 eV too high on germanium. Barriers for holes were 0.7 eV too high on average, and Al₂O₃'s and HfO₂'s on silicon 0.9 to 2.3 eV too high. Nine of the alloy channels weren't compared, SiGe among them. The channel's gap, which the barrier for electrons subtracts, is unchecked, as are the density, the permittivity and the bonds.", "properties": {}}, "caveats": ["The potential feels no long-range field, and it sets where the ions near the interface end up, and so the interface's dipole. Melting eight pairs again in r²SCAN moved their mean barriers by up to 0.7 eV, and the standard errors leave that out.", "A stack has a gap if r²SCAN gives it over 0.3 eV at its one k-point. The others are averaged in, and the mean is unsound if they are the majority.", "By our own rule, a cell is partly crystallised if its cations' strongest Bragg peak is over half a perfect crystal's. Glassy ones have 0.15 to 0.4 of it, and some lie between.", "The hybrid's gaps of these glasses can miss those of real films by about 2 eV either way. Silica's is 9.9 eV against a measured 8.9 (Afanas'ev and Stesmans, 2000)."], "against_photoemission": "This very pair wasn't compared. In the check's Al₂O₃ on GaSb, the insulator's conduction edge over the channel's valence edge is within 0.1 eV of one group's measured value, and the barrier for holes is 1.14 eV above what follows from that group's gap of the insulator. This design may miss by another amount.", "this_stack": {"electron_barrier_ev": 2.173, "hole_barrier_ev": 4.491, "r2scan_gap_at_one_k_point_ev": 1.119}, "mean_of_all_stacks": {"electron_barrier_ev": 2.373, "hole_barrier_ev": 4.291, "percent_with_a_gap": 90.0}, "partly_crystallised": false, "strongest_bragg_peak_of_the_cations": 0.149, "mean_atom_of_the_channel_faces": {"bonds_to_insulator_anions": 1.938, "bonds_to_insulator_cations": 0.25, "bonds_along_the_face": 0.0, "share_with_under_four_bonds": 0.062}, "largest_force_left_ev_angstrom": 0.088, "quench_ps": 13.8, "structure_from_learned_potential": {"lattice_angstrom": [[12.272, 0.0, 0.0], [0.0, 12.272, 0.0], [0.0, 0.0, 35.021]], "sites_fractional": [["Ga", 0.9899, 0.9903, 0.4288], ["Ga", 0.2656, 0.2913, 0.4477], ["Ga", 0.0248, 0.5427, 0.44], ["Ga", 0.2329, 0.7493, 0.4349], ["Ga", 0.5088, 0.0229, 0.4348], ["Ga", 0.7001, 0.2088, 0.4287], ["Ga", 0.4737, 0.4848, 0.432], ["Ga", 0.7828, 0.7823, 0.4379], ["Sb", 0.1209, 0.3811, 0.3998], ["Sb", 0.3598, 0.1358, 0.3973], ["Sb", 0.1182, 0.8696, 0.3883], ["Sb", 0.3602, 0.6226, 0.3926], ["Sb", 0.6114, 0.3684, 0.3913], ["Sb", 0.8633, 0.123, 0.3917], ["Sb", 0.6206, 0.8714, 0.3973], ["Sb", 0.8722, 0.6277, 0.3947], ["Ga", 0.9978, 0.2514, 0.3523], ["Ga", 0.2485, 0.0004, 0.351], ["Ga", 0.9944, 0.744, 0.3482], ["Ga", 0.2429, 0.4945, 0.3501], ["Ga", 0.49, 0.2406, 0.349], ["Ga", 0.7415, 0.9933, 0.3497], ["Ga", 0.4953, 0.7446, 0.3517], ["Ga", 0.7472, 0.4963, 0.3514], ["Sb", 0.125, 0.125, 0.3066], ["Sb", 0.375, 0.375, 0.3066], ["Sb", 0.125, 0.625, 0.3066], ["Sb", 0.375, 0.875, 0.3066], ["Sb", 0.625, 0.125, 0.3066], ["Sb", 0.875, 0.375, 0.3066], ["Sb", 0.625, 0.625, 0.3066], ["Sb", 0.875, 0.875, 0.3066], ["Ga", 0.0, 0.0, 0.2628], ["Ga", 0.25, 0.25, 0.2628], ["Ga", 0.0, 0.5, 0.2628], ["Ga", 0.25, 0.75, 0.2628], ["Ga", 0.5, 0.0, 0.2628], ["Ga", 0.75, 0.25, 0.2628], ["Ga", 0.5, 0.5, 0.2628], ["Ga", 0.75, 0.75, 0.2628], ["Sb", 0.125, 0.375, 0.219], ["Sb", 0.375, 0.125, 0.219], ["Sb", 0.125, 0.875, 0.219], ["Sb", 0.375, 0.625, 0.219], ["Sb", 0.625, 0.375, 0.219], ["Sb", 0.875, 0.125, 0.219], ["Sb", 0.625, 0.875, 0.219], ["Sb", 0.875, 0.625, 0.219], ["Ga", 0.0, 0.25, 0.1752], ["Ga", 0.25, 0.0, 0.1752], ["Ga", 0.0, 0.75, 0.1752], ["Ga", 0.25, 0.5, 0.1752], ["Ga", 0.5, 0.25, 0.1752], ["Ga", 0.75, 0.0, 0.1752], ["Ga", 0.5, 0.75, 0.1752], ["Ga", 0.75, 0.5, 0.1752], ["Sb", 0.125, 0.125, 0.1314], ["Sb", 0.375, 0.375, 0.1314], ["Sb", 0.125, 0.625, 0.1314], ["Sb", 0.375, 0.875, 0.1314], ["Sb", 0.625, 0.125, 0.1314], ["Sb", 0.875, 0.375, 0.1314], ["Sb", 0.625, 0.625, 0.1314], ["Sb", 0.875, 0.875, 0.1314], ["Ga", 0.9987, 0.0054, 0.0841], ["Ga", 0.2517, 0.2464, 0.0887], ["Ga", 0.9949, 0.5094, 0.0886], ["Ga", 0.2452, 0.7533, 0.0846], ["Ga", 0.5009, 0.0011, 0.0871], ["Ga", 0.7546, 0.2471, 0.0867], ["Ga", 0.493, 0.509, 0.0878], ["Ga", 0.7535, 0.7459, 0.0862], ["Sb", 0.1224, 0.3781, 0.0511], ["Sb", 0.3811, 0.1336, 0.043], ["Sb", 0.131, 0.8905, 0.0358], ["Sb", 0.3647, 0.6243, 0.0409], ["Sb", 0.621, 0.3778, 0.0494], ["Sb", 0.8792, 0.1331, 0.0374], ["Sb", 0.6135, 0.861, 0.0461], ["Sb", 0.8886, 0.6348, 0.0391], ["Ga", 0.0346, 0.2615, 0.9971], ["Ga", 0.297, 0.9897, 0.9949], ["Ga", 0.9719, 0.8092, 0.9904], ["Ga", 0.2594, 0.4637, 0.0027], ["Ga", 0.4751, 0.2936, 0.0019], ["Ga", 0.7405, 0.9852, 0.0065], ["Ga", 0.4686, 0.7633, 0.9964], ["Ga", 0.7361, 0.5098, 0.0081], ["Ba", 0.1807, 0.9604, 0.5717], ["O", 0.0301, 0.0957, 0.5287], ["O", 0.968, 0.8165, 0.932], ["O", 0.2515, 0.9858, 0.7936], ["O", 0.8905, 0.5487, 0.7813], ["Al", 0.5656, 0.7952, 0.6862], ["Al", 0.757, 0.3242, 0.7071], ["O", 0.6129, 0.8487, 0.5429], ["O", 0.6509, 0.5748, 0.7613], ["Al", 0.1754, 0.7372, 0.7538], ["O", 0.506, 0.9285, 0.6781], ["Ba", 0.6607, 0.3436, 0.5732], ["O", 0.6192, 0.1193, 0.4599], ["O", 0.1732, 0.624, 0.5383], ["Al", 0.4982, 0.643, 0.6264], ["Al", 0.1705, 0.6715, 0.8516], ["O", 0.8001, 0.9897, 0.9063], ["O", 0.257, 0.7495, 0.7942], ["Al", 0.0914, 0.8116, 0.9048], ["O", 0.4044, 0.8276, 0.8384], ["Al", 0.6734, 0.3186, 0.9433], ["O", 0.1109, 0.8604, 0.7425], ["Al", 0.2041, 0.0724, 0.6668], ["O", 0.1933, 0.2471, 0.4937], ["Al", 0.7164, 0.9794, 0.5569], ["O", 0.6577, 0.6135, 0.986], ["O", 0.2307, 0.208, 0.6501], ["O", 0.7508, 0.4462, 0.5033], ["Al", 0.7674, 0.4883, 0.7609], ["Al", 0.3978, 0.9004, 0.6438], ["O", 0.5914, 0.065, 0.5489], ["O", 0.1281, 0.6506, 0.4567], ["Ba", 0.4577, 0.0351, 0.757], ["Al", 0.3185, 0.2316, 0.6107], ["O", 0.5109, 0.729, 0.9466], ["Al", 0.3656, 0.6674, 0.6913], ["O", 0.0489, 0.3614, 0.6283], ["Al", 0.5884, 0.1363, 0.8462], ["O", 0.8246, 0.828, 0.6565], ["Al", 0.9216, 0.1676, 0.5476], ["O", 0.6624, 0.5921, 0.8996], ["Al", 0.1034, 0.4858, 0.6447], ["O", 0.1554, 0.8192, 0.8543], ["O", 0.8389, 0.2061, 0.7026], ["Al", 0.1271, 0.1107, 0.4929], ["Al", 0.7249, 0.7579, 0.5357], ["Al", 0.1462, 0.5223, 0.7189], ["O", 0.9727, 0.5107, 0.9164], ["Al", 0.576, 0.7103, 0.7572], ["O", 0.5506, 0.0036, 0.8345], ["Ba", 0.3517, 0.4766, 0.9097], ["O", 0.0175, 0.779, 0.5144], ["O", 0.0631, 0.6504, 0.7612], ["O", 0.9796, 0.5354, 0.4926], ["Al", 0.7361, 0.7941, 0.6201], ["O", 0.0762, 0.0812, 0.6413], ["O", 0.2828, 0.0117, 0.8628], ["O", 0.4885, 0.2428, 0.8556], ["O", 0.4832, 0.6376, 0.7945], ["O", 0.3929, 0.8852, 0.981], ["Al", 0.4591, 0.2745, 0.8074], ["O", 0.3897, 0.7591, 0.6523], ["O", 0.7346, 0.7709, 0.9239], ["Al", 0.832, 0.8748, 0.9322], ["Al", 0.3376, 0.9333, 0.495], ["O", 0.6344, 0.7837, 0.8527], ["O", 0.8104, 0.8898, 0.5337], ["O", 0.176, 0.9003, 0.9263], ["O", 0.7682, 0.2192, 0.9233], ["O", 0.4131, 0.5608, 0.6607], ["O", 0.5881, 0.5581, 0.4521], ["O", 0.149, 0.1927, 0.8307], ["Al", 0.978, 0.6053, 0.879], ["O", 0.3018, 0.6188, 0.8524], ["Al", 0.1504, 0.5343, 0.5737], ["O", 0.7253, 0.2106, 0.8415], ["Al", 0.6734, 0.4631, 0.8774], ["Al", 0.5757, 0.0576, 0.6747], ["O", 0.0634, 0.577, 0.8357], ["O", 0.7967, 0.709, 0.5817], ["O", 0.7118, 0.929, 0.6039], ["O", 0.7921, 0.7347, 0.4883], ["O", 0.041, 0.576, 0.6061], ["O", 0.2177, 0.455, 0.6817], ["O", 0.9127, 0.3081, 0.5317], ["O", 0.8365, 0.576, 0.6433], ["O", 0.1511, 0.1451, 0.9069], ["Al", 0.8881, 0.5672, 0.6878], ["O", 0.5225, 0.4784, 0.5233], ["O", 0.5903, 0.3729, 0.9052], ["O", 0.0372, 0.0385, 0.7679], ["O", 0.0719, 0.0974, 0.4482], ["O", 0.968, 0.2177, 0.593], ["O", 0.4901, 0.1548, 0.6961], ["Al", 0.0883, 0.4272, 0.9335], ["Al", 0.0961, 0.2178, 0.6223], ["O", 0.2322, 0.4923, 0.6129], ["O", 0.873, 0.6891, 0.7173], ["O", 0.4533, 0.0219, 0.4845], ["Al", 0.22, 0.0202, 0.9086], ["O", 0.574, 0.1914, 0.7922], ["O", 0.9544, 0.2426, 0.8629], ["Al", 0.511, 0.0688, 0.5915], ["O", 0.3969, 0.1449, 0.5848], ["O", 0.4655, 0.6984, 0.5787], ["O", 0.3037, 0.067, 0.9472], ["O", 0.3843, 0.3998, 0.9839], ["O", 0.3861, 0.384, 0.463], ["O", 0.6575, 0.4787, 0.8293], ["Al", 0.5344, 0.5866, 0.5577], ["O", 0.6436, 0.6368, 0.5303], ["O", 0.589, 0.1208, 0.8987], ["Ba", 0.4944, 0.9227, 0.9168], ["O", 0.5518, 0.839, 0.7774], ["Al", 0.4807, 0.8361, 0.5621], ["O", 0.4725, 0.9307, 0.6017], ["O", 0.577, 0.1374, 0.6307], ["Al", 0.2618, 0.1117, 0.824], ["Al", 0.8205, 0.2548, 0.876], ["O", 0.0989, 0.6709, 0.8964], ["Al", 0.6398, 0.6711, 0.9428], ["O", 0.8732, 0.9453, 0.7225], ["Al", 0.5507, 0.8648, 0.8258], ["Al", 0.9717, 0.9153, 0.7583], ["Al", 0.037, 0.5312, 0.7895], ["O", 0.0989, 0.4087, 0.5532], ["O", 0.3632, 0.8726, 0.5385], ["Al", 0.3284, 0.4504, 0.6483], ["Al", 0.524, 0.2577, 0.6637], ["Ba", 0.8602, 0.0486, 0.637], ["O", 0.6727, 0.7833, 0.719], ["O", 0.981, 0.3446, 0.955], ["Al", 0.9811, 0.3613, 0.58], ["O", 0.2788, 0.9724, 0.6421], ["O", 0.1938, 0.228, 0.5814], ["Al", 0.2509, 0.2057, 0.9398], ["O", 0.7397, 0.3432, 0.7622], ["O", 0.8011, 0.1014, 0.5587], ["O", 0.3548, 0.1828, 0.7972], ["O", 0.241, 0.6502, 0.7186], ["Al", 0.5556, 0.5115, 0.797], ["Al", 0.8905, 0.5977, 0.5994], ["O", 0.1718, 0.2488, 0.977], ["O", 0.3241, 0.8415, 0.4578], ["Al", 0.0943, 0.2399, 0.8741], ["O", 0.7625, 0.4163, 0.9633], ["O", 0.8929, 0.8923, 0.4532], ["O", 0.4654, 0.4064, 0.7921], ["O", 0.6578, 0.0271, 0.9661], ["O", 0.2271, 0.0538, 0.7151], ["O", 0.796, 0.1234, 0.7723], ["O", 0.9112, 0.8126, 0.7836], ["Al", 0.4337, 0.3678, 0.5121], ["Al", 0.375, 0.6949, 0.8189], ["Al", 0.8001, 0.0803, 0.7254], ["O", 0.6083, 0.7353, 0.6418], ["Al", 0.8848, 0.446, 0.5183], ["O", 0.3269, 0.3725, 0.5432], ["Al", 0.0771, 0.6549, 0.5052], ["O", 0.5569, 0.5266, 0.6016], ["Al", 0.7105, 0.0841, 0.9251], ["Al", 0.7117, 0.224, 0.7902], ["O", 0.4811, 0.7103, 0.7168], ["Al", 0.5426, 0.1218, 0.5056], ["O", 0.558, 0.2495, 0.9596], ["Al", 0.2017, 0.3124, 0.5404], ["O", 0.8837, 0.4766, 0.5697], ["O", 0.8614, 0.6684, 0.8649], ["Al", 0.9198, 0.6868, 0.7645], ["O", 0.4096, 0.3285, 0.6383], ["Al", 0.5013, 0.2445, 0.9072], ["Al", 0.6419, 0.5318, 0.4959], ["O", 0.1886, 0.498, 0.9576], ["Ba", 0.996, 0.2313, 0.782], ["O", 0.3633, 0.265, 0.918], ["O", 0.107, 0.4442, 0.7597], ["Al", 0.8987, 0.8368, 0.5003], ["O", 0.6976, 0.0338, 0.6958], ["O", 0.8164, 0.4613, 0.7126], ["O", 0.2275, 0.0177, 0.5041], ["O", 0.803, 0.3979, 0.8876], ["Al", 0.269, 0.8878, 0.8322], ["Al", 0.7308, 0.7088, 0.8764], ["O", 0.145, 0.3616, 0.8945], ["Al", 0.8744, 0.4175, 0.9321], ["O", 0.033, 0.5412, 0.6867], ["Al", 0.1658, 0.9934, 0.7527], ["Al", 0.8063, 0.8187, 0.7048], ["O", 0.8446, 0.892, 0.9828], ["O", 0.6432, 0.324, 0.6767], ["O", 0.522, 0.2575, 0.5155]]}, "structure_after_r2scan": {"lattice_angstrom": [[12.272, 0.0, 0.0], [0.0, 12.272, 0.0], [0.0, 0.0, 35.021]], "sites_fractional": [["Ga", 0.994, 0.99, 0.4295], ["Ga", 0.2745, 0.286, 0.4487], ["Ga", 0.0308, 0.5405, 0.4407], ["Ga", 0.2388, 0.745, 0.4349], ["Ga", 0.5153, 0.0201, 0.4349], ["Ga", 0.7062, 0.2067, 0.4296], ["Ga", 0.48, 0.4805, 0.4337], ["Ga", 0.7919, 0.78, 0.4391], ["Sb", 0.1279, 0.3794, 0.4015], ["Sb", 0.3659, 0.1333, 0.3983], ["Sb", 0.1228, 0.8685, 0.3895], ["Sb", 0.3664, 0.6188, 0.3938], ["Sb", 0.6153, 0.3656, 0.3919], ["Sb", 0.8671, 0.1211, 0.3917], ["Sb", 0.6268, 0.8689, 0.3988], ["Sb", 0.878, 0.6264, 0.3956], ["Ga", 0.0009, 0.2537, 0.3527], ["Ga", 0.2495, 0.0007, 0.351], ["Ga", 0.9971, 0.7459, 0.3484], ["Ga", 0.2448, 0.4955, 0.3506], ["Ga", 0.4914, 0.241, 0.3491], ["Ga", 0.7413, 0.9931, 0.3498], ["Ga", 0.4974, 0.7451, 0.3522], ["Ga", 0.7493, 0.4973, 0.3516], ["Sb", 0.125, 0.125, 0.3066], ["Sb", 0.375, 0.375, 0.3066], ["Sb", 0.125, 0.625, 0.3066], ["Sb", 0.375, 0.875, 0.3066], ["Sb", 0.625, 0.125, 0.3066], ["Sb", 0.875, 0.375, 0.3066], ["Sb", 0.625, 0.625, 0.3066], ["Sb", 0.875, 0.875, 0.3066], ["Ga", 0.0, 0.0, 0.2628], ["Ga", 0.25, 0.25, 0.2628], ["Ga", 0.0, 0.5, 0.2628], ["Ga", 0.25, 0.75, 0.2628], ["Ga", 0.5, 0.0, 0.2628], ["Ga", 0.75, 0.25, 0.2628], ["Ga", 0.5, 0.5, 0.2628], ["Ga", 0.75, 0.75, 0.2628], ["Sb", 0.125, 0.375, 0.219], ["Sb", 0.375, 0.125, 0.219], ["Sb", 0.125, 0.875, 0.219], ["Sb", 0.375, 0.625, 0.219], ["Sb", 0.625, 0.375, 0.219], ["Sb", 0.875, 0.125, 0.219], ["Sb", 0.625, 0.875, 0.219], ["Sb", 0.875, 0.625, 0.219], ["Ga", 0.0, 0.25, 0.1752], ["Ga", 0.25, 0.0, 0.1752], ["Ga", 0.0, 0.75, 0.1752], ["Ga", 0.25, 0.5, 0.1752], ["Ga", 0.5, 0.25, 0.1752], ["Ga", 0.75, 0.0, 0.1752], ["Ga", 0.5, 0.75, 0.1752], ["Ga", 0.75, 0.5, 0.1752], ["Sb", 0.125, 0.125, 0.1314], ["Sb", 0.375, 0.375, 0.1314], ["Sb", 0.125, 0.625, 0.1314], ["Sb", 0.375, 0.875, 0.1314], ["Sb", 0.625, 0.125, 0.1314], ["Sb", 0.875, 0.375, 0.1314], ["Sb", 0.625, 0.625, 0.1314], ["Sb", 0.875, 0.875, 0.1314], ["Ga", 0.0007, 0.0032, 0.0843], ["Ga", 0.2534, 0.2443, 0.0889], ["Ga", 0.998, 0.507, 0.0884], ["Ga", 0.2455, 0.7521, 0.0845], ["Ga", 0.5019, 0.9998, 0.0874], ["Ga", 0.7569, 0.2449, 0.0871], ["Ga", 0.494, 0.5077, 0.0883], ["Ga", 0.7562, 0.7429, 0.0865], ["Sb", 0.1257, 0.3756, 0.051], ["Sb", 0.3819, 0.1304, 0.0429], ["Sb", 0.1319, 0.888, 0.0356], ["Sb", 0.3672, 0.6227, 0.0413], ["Sb", 0.6215, 0.3743, 0.0504], ["Sb", 0.8809, 0.1297, 0.0376], ["Sb", 0.6166, 0.8593, 0.0469], ["Sb", 0.891, 0.6314, 0.0387], ["Ga", 0.0394, 0.2521, 0.9987], ["Ga", 0.2984, 0.9843, 0.9956], ["Ga", 0.9742, 0.8027, 0.9915], ["Ga", 0.2647, 0.4617, 0.0037], ["Ga", 0.4783, 0.2885, 0.0027], ["Ga", 0.7456, 0.9805, 0.0071], ["Ga", 0.4754, 0.7612, 0.9982], ["Ga", 0.7389, 0.5044, 0.0095], ["Ba", 0.1791, 0.9343, 0.5698], ["O", 0.0395, 0.0856, 0.5305], ["O", 0.9727, 0.8108, 0.9328], ["O", 0.2531, 0.9778, 0.7936], ["O", 0.8979, 0.5395, 0.7821], ["Al", 0.5735, 0.7856, 0.6871], ["Al", 0.7655, 0.3138, 0.7079], ["O", 0.6247, 0.8387, 0.5442], ["O", 0.6592, 0.5651, 0.7624], ["Al", 0.1826, 0.7291, 0.7538], ["O", 0.511, 0.9176, 0.6788], ["Ba", 0.6758, 0.3259, 0.57], ["O", 0.6267, 0.1148, 0.4605], ["O", 0.182, 0.6194, 0.5397], ["Al", 0.5081, 0.6322, 0.6274], ["Al", 0.1726, 0.6565, 0.8538], ["O", 0.8078, 0.9849, 0.9071], ["O", 0.2739, 0.7532, 0.7909], ["Al", 0.0944, 0.8015, 0.9049], ["O", 0.4098, 0.8178, 0.8402], ["Al", 0.6768, 0.3105, 0.9448], ["O", 0.1137, 0.8506, 0.7429], ["Al", 0.2107, 0.0588, 0.6658], ["O", 0.2037, 0.2393, 0.4951], ["Al", 0.7257, 0.9708, 0.5579], ["O", 0.6615, 0.6085, 0.9873], ["O", 0.2394, 0.1943, 0.6499], ["O", 0.7618, 0.4364, 0.5032], ["Al", 0.7762, 0.4799, 0.7606], ["Al", 0.4044, 0.8879, 0.6435], ["O", 0.6007, 0.0554, 0.5494], ["O", 0.1332, 0.6477, 0.4577], ["Ba", 0.4621, 0.0252, 0.7571], ["Al", 0.3259, 0.22, 0.6104], ["O", 0.5167, 0.7272, 0.9484], ["Al", 0.3733, 0.6561, 0.6918], ["O", 0.059, 0.3516, 0.6291], ["Al", 0.5919, 0.1282, 0.847], ["O", 0.8323, 0.8186, 0.6579], ["Al", 0.9308, 0.1591, 0.5483], ["O", 0.6658, 0.5855, 0.9016], ["Al", 0.1137, 0.4761, 0.6452], ["O", 0.1609, 0.8038, 0.8537], ["O", 0.8471, 0.1953, 0.7046], ["Al", 0.1362, 0.1034, 0.4943], ["Al", 0.7374, 0.749, 0.5368], ["Al", 0.1593, 0.5065, 0.7191], ["O", 0.9756, 0.5001, 0.9181], ["Al", 0.5825, 0.7015, 0.758], ["O", 0.5548, 0.9948, 0.8362], ["Ba", 0.3555, 0.4663, 0.9106], ["O", 0.0285, 0.7757, 0.5168], ["O", 0.0713, 0.6465, 0.7665], ["O", 0.9886, 0.5312, 0.4943], ["Al", 0.745, 0.7859, 0.6211], ["O", 0.0813, 0.0711, 0.6419], ["O", 0.2839, 0.0004, 0.8624], ["O", 0.4923, 0.2355, 0.8565], ["O", 0.4892, 0.6274, 0.7946], ["O", 0.3947, 0.8797, 0.9833], ["Al", 0.4634, 0.265, 0.8078], ["O", 0.3968, 0.7472, 0.6529], ["O", 0.741, 0.7641, 0.9248], ["Al", 0.837, 0.8694, 0.9329], ["Al", 0.3469, 0.9264, 0.4957], ["O", 0.6401, 0.775, 0.8536], ["O", 0.823, 0.8827, 0.5363], ["O", 0.1817, 0.8885, 0.9258], ["O", 0.7721, 0.2115, 0.9246], ["O", 0.4227, 0.5496, 0.6619], ["O", 0.5909, 0.5558, 0.4551], ["O", 0.152, 0.1844, 0.831], ["Al", 0.9801, 0.5926, 0.8803], ["O", 0.3043, 0.609, 0.8502], ["Al", 0.1604, 0.5276, 0.5745], ["O", 0.7294, 0.2028, 0.8427], ["Al", 0.6755, 0.4564, 0.8794], ["Al", 0.5812, 0.0465, 0.6749], ["O", 0.0674, 0.5596, 0.8382], ["O", 0.8088, 0.7013, 0.5833], ["O", 0.7211, 0.9214, 0.6053], ["O", 0.804, 0.7302, 0.4897], ["O", 0.0508, 0.5678, 0.6072], ["O", 0.2285, 0.4398, 0.6821], ["O", 0.9237, 0.3001, 0.5323], ["O", 0.8494, 0.568, 0.6446], ["O", 0.1536, 0.1351, 0.9071], ["Al", 0.9001, 0.5578, 0.689], ["O", 0.5368, 0.4669, 0.5256], ["O", 0.5928, 0.3658, 0.9071], ["O", 0.0418, 0.0305, 0.7676], ["O", 0.0776, 0.0936, 0.4501], ["O", 0.9754, 0.2099, 0.5937], ["O", 0.4959, 0.1441, 0.6962], ["Al", 0.0921, 0.418, 0.9346], ["Al", 0.1046, 0.2065, 0.6223], ["O", 0.2418, 0.4862, 0.614], ["O", 0.8832, 0.6792, 0.719], ["O", 0.4607, 0.0161, 0.485], ["Al", 0.2226, 0.01, 0.9083], ["O", 0.5791, 0.1816, 0.7935], ["O", 0.9579, 0.2377, 0.8637], ["Al", 0.5194, 0.0573, 0.5917], ["O", 0.4055, 0.1328, 0.5856], ["O", 0.4772, 0.6879, 0.5794], ["O", 0.3061, 0.0569, 0.9472], ["O", 0.3887, 0.3959, 0.9851], ["O", 0.3938, 0.3787, 0.4652], ["O", 0.6547, 0.4704, 0.8319], ["Al", 0.549, 0.5755, 0.5595], ["O", 0.6587, 0.6257, 0.5324], ["O", 0.5929, 0.1138, 0.8996], ["Ba", 0.4918, 0.9174, 0.9178], ["O", 0.5568, 0.8295, 0.7787], ["Al", 0.4913, 0.8255, 0.5623], ["O", 0.4832, 0.919, 0.6025], ["O", 0.5849, 0.1263, 0.6312], ["Al", 0.264, 0.1015, 0.824], ["Al", 0.8238, 0.2479, 0.8772], ["O", 0.1005, 0.6601, 0.898], ["Al", 0.6444, 0.667, 0.9441], ["O", 0.8773, 0.9353, 0.7236], ["Al", 0.5556, 0.8562, 0.827], ["Al", 0.9762, 0.9068, 0.7592], ["Al", 0.0446, 0.522, 0.7906], ["O", 0.1102, 0.4018, 0.5542], ["O", 0.3743, 0.8641, 0.539], ["Al", 0.3387, 0.4397, 0.6485], ["Al", 0.5318, 0.2467, 0.6639], ["Ba", 0.8663, 0.0431, 0.6382], ["O", 0.6801, 0.7732, 0.7204], ["O", 0.986, 0.3356, 0.9569], ["Al", 0.992, 0.3528, 0.5805], ["O", 0.2839, 0.957, 0.6415], ["O", 0.2015, 0.2202, 0.5818], ["Al", 0.2529, 0.1954, 0.9403], ["O", 0.7485, 0.3344, 0.7635], ["O", 0.8083, 0.0957, 0.56], ["O", 0.3596, 0.1723, 0.7983], ["O", 0.2477, 0.6376, 0.7195], ["Al", 0.561, 0.5013, 0.7968], ["Al", 0.9002, 0.5883, 0.6003], ["O", 0.1757, 0.2331, 0.9788], ["O", 0.3301, 0.8348, 0.459], ["Al", 0.0978, 0.231, 0.8744], ["O", 0.7661, 0.4069, 0.9656], ["O", 0.9006, 0.8897, 0.455], ["O", 0.4721, 0.3951, 0.7907], ["O", 0.6621, 0.0164, 0.9661], ["O", 0.2329, 0.0413, 0.7144], ["O", 0.7994, 0.113, 0.7736], ["O", 0.9154, 0.8056, 0.7852], ["Al", 0.4441, 0.3599, 0.5136], ["Al", 0.3806, 0.6881, 0.8179], ["Al", 0.8046, 0.0695, 0.7268], ["O", 0.6171, 0.7265, 0.643], ["Al", 0.8956, 0.4385, 0.5187], ["O", 0.339, 0.3627, 0.5456], ["Al", 0.0859, 0.6503, 0.5062], ["O", 0.5689, 0.5173, 0.6037], ["Al", 0.7147, 0.0759, 0.9255], ["Al", 0.7166, 0.215, 0.7913], ["O", 0.4885, 0.7007, 0.7174], ["Al", 0.5513, 0.1134, 0.5061], ["O", 0.5617, 0.2413, 0.961], ["Al", 0.2128, 0.3049, 0.5412], ["O", 0.8938, 0.4677, 0.5705], ["O", 0.8647, 0.6566, 0.866], ["Al", 0.9275, 0.6794, 0.7667], ["O", 0.4172, 0.3168, 0.6387], ["Al", 0.5049, 0.2366, 0.9082], ["Al", 0.6528, 0.5236, 0.4968], ["O", 0.193, 0.4892, 0.9582], ["Ba", 0.0006, 0.2236, 0.7811], ["O", 0.3673, 0.2559, 0.9199], ["O", 0.1152, 0.4363, 0.7606], ["Al", 0.9094, 0.8329, 0.5016], ["O", 0.7011, 0.0245, 0.6975], ["O", 0.8265, 0.4508, 0.713], ["O", 0.2349, 0.0081, 0.5054], ["O", 0.8047, 0.3902, 0.8898], ["Al", 0.2734, 0.8756, 0.8309], ["Al", 0.7352, 0.7003, 0.8776], ["O", 0.1498, 0.3505, 0.8961], ["Al", 0.8779, 0.4068, 0.9343], ["O", 0.0448, 0.5302, 0.688], ["Al", 0.1698, 0.9836, 0.7521], ["Al", 0.8137, 0.8076, 0.7059], ["O", 0.8487, 0.8856, 0.9837], ["O", 0.6509, 0.3114, 0.6784], ["O", 0.5322, 0.2489, 0.517]]}, "definitions": "The barrier for holes is the channel's valence edge less the insulator's, and that for electrons is the insulator's conduction edge less the channel's. By our own rule, the glass's valence edge passes over one filled level for every 20 anions, which in oxides usually puts it 0.2 to 0.7 eV under the highest, and with nitrogen can put it further. Its conduction edge passes over up to as many empty levels that are spread over fewer than ten atoms.", "run_times": ["r²SCAN and HSE06 on the channel's crystal in our DFT code (8 atoms): 64 s on 16 vCPUs (AMD EPYC).", "melt, quench and vibrations of the glass with PET-MAD, 6 runs (120 atoms): 1,122 to 2,583 s each on 4 vCPUs (AMD EPYC, Intel Xeon).", "r²SCAN relaxation of the glass in our DFT code, 6 runs (120 atoms): 113 to 193 s each on 16 vCPUs (AMD EPYC, Intel Xeon).", "levels of the glass in our DFT code, once with HSE06 and twice with dielectric-dependent PBE0, 6 runs (120 atoms): 149 to 321 s each on 16 vCPUs (AMD EPYC, Intel Xeon).", "melt and quench of the insulator on the channel with PET-MAD, 10 runs (279 atoms): 726 to 1,341 s each on 16 vCPUs (AMD EPYC, Intel Xeon).", "r²SCAN relaxation of the stack in our DFT code, 10 runs (279 atoms): 305 to 734 s each on 16 vCPUs (AMD EPYC, Intel Xeon)."]}